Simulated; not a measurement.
{"formula": "Tl2Ba2Ca3Cu4O12", "space_group": "I4/mmm", "property": "relaxed structure and formation energy", "method": {"name": "r²SCAN", "program": "dft", "known_error": "On oxides and halides in our tests, it missed measured formation enthalpies by 0.07 eV per atom and volumes by 1% on average. Its competing phases and elements may have used any of our builds. Put on one zero, their energies agreed within 0.13 meV per atom in nine of ten, but about one magnetic run in fifty ended in another state."}, "notes": ["A learned potential took the relaxation's first steps, and DFT finished it. No distortion of lower symmetry was looked for, except any that an order of spins or orbitals brings, so the crystal may be unstable against one.", "The values with spin–orbit coupling rest on a further run, with no atom moved and the spins started along c. All the others leave it out.", "The hull is built from a list of measured and predicted phases of these elements, in the same method. Most of those were relaxed by a learned potential and then loosely by DFT, which in a few left the potential's cell as it was.", "In our tests the cohesive energies of 22 transition metals missed by 0.4 eV per atom on average, and a compound carries its elements' errors in proportion.", "Without spin–orbit coupling, which lowers free atoms of Tl, Pb, Bi and Po, the cohesive energy is too high.", "The states at the Fermi level are averaged over about 0.1 eV.", "A label such as Ca1 counts that element's sites, in the structure's order.", "The relaxed crystal is itself among the listed phases, one from the Materials Project.", "r²SCAN binds monovalent Cu in oxides too weakly against divalent Cu and the metal, by about 0.1 eV for each Cu atom in our test against measurement. So it makes Cu₂O unstable against CuO and Cu, though the real one is stable.", "Without a U, r²SCAN can turn an insulating oxide or halide with moments into a metal.", "r²SCAN can give a metal moments that are too large, or that the real one lacks, and can choose the wrong order."], "caution": "Some of these results are doubtful; see the notes after them.", "structure": {"cell": {"a": 3.84, "c": 42.665}, "sites": [["Tl", "4e", 0, 0, 0.2766], ["Ba", "4e", 0, 0, 0.1563], ["Ca", "2a", 0, 0, 0], ["Ca", "4e", 0, 0, 0.0745], ["Cu", "4e", 0, 0, 0.3904], ["Cu", "4e", 0, 0, 0.4629], ["O", "4e", 0, 0, 0.2285], ["O", "4e", 0, 0, 0.3236], ["O", "8g", 0, 0.5, 0.037], ["O", "8g", 0, 0.5, 0.1105]], "relaxed_in": "r²SCAN", "before_relaxation": {"source": "a calculated one from the Materials Project", "space_group": "I4/mmm", "cell": {"a": 3.881, "c": 43.25}, "sites": [["Tl", "4e", 0, 0, 0.2765], ["Ba", "4e", 0, 0, 0.157], ["Ca", "2a", 0, 0, 0], ["Ca", "4e", 0, 0, 0.075], ["Cu", "4e", 0, 0, 0.3899], ["Cu", "4e", 0, 0, 0.4625], ["O", "4e", 0, 0, 0.2283], ["O", "4e", 0, 0, 0.3235], ["O", "8g", 0, 0.5, 0.0372], ["O", "8g", 0, 0.5, 0.111]]}}, "values": {"formation_energy_eV_per_atom": -1.811, "energy_above_hull_meV_per_atom": 5, "cohesive_energy_eV_per_atom": 4.6, "band_gap_eV": 0.0, "states_at_fermi_level_per_eV_per_atom": 0.09, "unenhanced_sommerfeld_coefficient_mJ_per_K2_per_mol_of_atoms": 0.21, "density_g_per_cm3": 6.6, "volume_Å3_per_atom": 13.68, "magnetic_order": "antiferromagnetic", "kind_of_order_is_decided_in_this_method": true, "net_moment_μB_per_formula_unit": 0.0, "formation_energy_with_spin_orbit_eV_per_atom": -1.806, "band_gap_with_spin_orbit_eV": 0.0, "states_at_fermi_level_with_spin_orbit_per_eV_per_atom": 0.09, "dimensions_of_bonding": 3, "is_polar": false, "nearest_neighbours_Å": {"Cu–O": 1.92, "Tl–O": 2.0, "Ca–O": 2.46, "Ba–O": 2.74}, "neighbours": {"Tl": "6 O (1 at 2.00, 1 at 2.05 and 4 at 2.72 Å, the nearest two 180° apart)", "Ba": "9 O (4 at 2.74, 4 at 2.85 and 1 at 3.08 Å)", "Ca1 and Ca2": "8 O at 2.46 to 2.50 Å [CaO₈ cube]", "Cu1": "5 O (4 at 1.92 and 1 at 2.85 Å) [CuO₄ square]", "Cu2": "4 O at 1.92 Å [CuO₄ square]", "O1": "5 Tl (1 at 2.05 and 4 at 2.72 Å) and 1 Ba at 3.08 Å", "O2": "1 Tl at 2.00 Å, 4 Ba at 2.85 Å and 1 Cu at 2.85 Å", "O3": "2 Cu at 1.92 Å (180° apart) and 4 Ca (2 at 2.48 and 2 at 2.50 Å)", "O4": "2 Cu at 1.92 Å (178° apart), 2 Ca at 2.46 Å and 2 Ba at 2.74 Å"}, "shortest_distances_of_other_pairs_Å": {"Cu–Cu": 3.09, "Ca–Cu": 3.1, "Ca–Ca": 3.18, "Ba–Cu": 3.37, "Ba–Ca": 3.49, "Tl–Tl": 3.54, "Ba–Ba": 3.84, "Tl–Ba": 3.95}, "lowest_mixture_of_other_formulas": [{"formula": "Ba2Cu3O6", "space_group": "P2/m", "share_of_atoms": 0.319, "formation_energy_eV_per_atom": -1.609, "structure_is_from": "Alexandria"}, {"formula": "Ca2CuO3", "space_group": "Immm", "share_of_atoms": 0.313, "formation_energy_eV_per_atom": -2.418, "structure_is_from": "the Materials Project"}, {"formula": "Tl2BaO4", "space_group": "Pnma", "share_of_atoms": 0.203, "formation_energy_eV_per_atom": -1.443, "structure_is_from": "the Materials Project"}, {"formula": "CaCu3O4", "space_group": "Pm-3n", "share_of_atoms": 0.093, "formation_energy_eV_per_atom": -1.402, "structure_is_from": "the Materials Project"}, {"formula": "Tl2CaO2", "space_group": "R-3m", "share_of_atoms": 0.072, "formation_energy_eV_per_atom": -1.706, "structure_is_by_analogy": true}], "energy_above_that_mixture_meV_per_atom": 5}, "notes_on_the_results": {"notes": ["Through its 6 O, Tl shares edges with 8 Tl and 4 Ba, and corners with 4 Tl (Tl–O–Tl 171°), 1 Ba and 1 Cu. Through its 9 O, Ba shares faces with 4 Ba, 1 Ca and 4 Cu, edges with 4 Tl, and corners with 1 Tl, 4 Ba and 4 Ca. Through its 8 O, Ca1 shares faces with 2 Ca, edges with 4 Ca and 8 Cu, and corners with 8 Ca. Through its 8 O, Ca2 shares faces with 1 Ba and 1 Ca, edges with 4 Ca and 8 Cu, and corners with 4 Ba and 4 Ca. Through its 5 O, Cu1 shares faces with 4 Ba, edges with 4 Ca, and corners with 1 Tl and 4 Cu (Cu–O–Cu 178°). Through its 4 O, Cu2 shares edges with 8 Ca, and corners with 4 Cu (Cu–O–Cu 180°).", "The formation energy is relative to hcp Tl, bcc Ba, fcc Ca, fcc Cu and O₂ molecules.", "Learned potentials relaxed some other structures of this formula and put them higher, and DFT didn't calculate them, so one may still be lower."]}, "run_times": {"relaxation_and_ground_state": ["The learned potential PET-MAD, first guess at the structure, which DFT may not use (23 atoms): 17 s on 4 vCPUs (AMD EPYC).", "r²SCAN single point, 11 runs (23 atoms): from 15 s (81 k-points, light settings) to 68 s (81 k-points, spin-polarised, light settings) on 4 vCPUs (AMD EPYC), summing to 6.2 min.", "r²SCAN single point, 14 runs: from 14 s (23 atoms, 324 k-points) to 57 s (46 atoms, 160 k-points, spin-polarised) on 16 vCPUs (AMD EPYC), summing to 7.6 min.", "r²SCAN relaxation, 5 runs (spin-polarised): from 22 s (23 atoms, 121 k-points, 4 steps) to 2.6 min (46 atoms, 160 k-points, 6 steps) on 16 vCPUs (AMD EPYC), summing to 4.2 min.", "r²SCAN single point with band energies (46 atoms, 160 k-points, bands at 117 k-points, spin-polarised): 7.3 min on 16 vCPUs (AMD EPYC).", "r²SCAN single point with density of states (46 atoms, 72 k-points, 576-point k-mesh for the density of states, spin-polarised): 2.5 min on 16 vCPUs (AMD EPYC).", "r²SCAN+SOC single point with density of states (46 atoms, 72 k-points, 576-point k-mesh for the density of states): 8.6 min on 16 vCPUs (AMD EPYC).", "Together these used 8.5 vCPU-hours."]}}